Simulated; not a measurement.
{"formula": "C6H6O2S", "space_group": "P2_1/c", "property": "spin–orbit splittings at the band edges", "method": {"name": "r²SCAN with spin–orbit coupling", "program": "dft", "known_error": "In our tests on 11 semiconductors with no atom heavier than tellurium, r²SCAN's split-off energies were typically 5% under the measured ones (in Carrier and Wei, arXiv:cond-mat/0403409), while its gaps are usually too narrow, and its spin splittings have had only one test against measurement (Sakano et al., arXiv:1205.3005)."}, "notes": ["The bands, and so the gap, were made self-consistent with spin–orbit coupling, with no atom moved.", "The crystal has an inversion, which with time reversal keeps every level twofold, so no band's spins are split.", "Coordinates of k are in the reciprocal axes of the conventional cell.", "The remaining notes are on the crystal's structure and ground state.", "In a crystal of molecules, the gap in r²SCAN+rVV10 was typically 35 to 45% narrower than by G₀W₀ in our tests."], "structure": {"cell": {"a": 5.329, "b": 8.504, "c": 13.486, "beta": 99.88}, "sites": [["C", "4e", 0.0661, 0.1331, 0.3066], ["C", "4e", 0.0756, 0.7164, 0.5335], ["C", "4e", 0.1269, 0.1819, 0.4797], ["C", "4e", 0.1353, 0.7321, 0.2117], ["C", "4e", 0.2204, 0.6877, 0.6315], ["C", "4e", 0.2941, 0.1435, 0.5755], ["H", "4e", 0.1453, 0.0677, 0.2503], ["H", "4e", 0.224, 0.1958, 0.639], ["H", "4e", 0.2312, 0.7527, 0.7885], ["H", "4e", 0.2863, 0.575, 0.4791], ["H", "4e", 0.3106, 0.0164, 0.5863], ["H", "4e", 0.4859, 0.1884, 0.5742], ["O", "4e", 0.1398, 0.6437, 0.4531], ["O", "4e", 0.1921, 0.1061, 0.3996], ["S", "4e", 0.4707, 0.5642, 0.6459]], "relaxed_in": "r²SCAN+rVV10", "starting_structure": "a measured one from the Crystallography Open Database"}, "values": {"r²SCAN_gap_without_the_coupling_eV": 2.3, "r²SCAN_gap_with_the_coupling_eV": 2.3, "valence_top_at": "near k = (0.25, 0, −0.5)", "conduction_bottom_at": "zone-boundary point k = (0.5, 0, 0)", "valence_spin_splitting_meV": 0, "valence_spin_splitting_coefficient_α_eV_Å": 0, "conduction_spin_splitting_meV": 0, "conduction_spin_splitting_coefficient_α_eV_Å": 0}, "ground_state": {"method": "r²SCAN+rVV10", "program": "dft", "energy_above_hull_meV_per_atom": 239, "magnetic_order": "none"}, "notes_on_the_results": {"notes": ["Without the coupling, neither edge is a threefold level that lies clear of the other bands, so no split-off energy is given."]}, "run_times": {"this_property": ["r²SCAN single point, 2 runs (60 atoms): 5 s (20 k-points) and 12 s (72 k-points) on 16 vCPUs (AMD EPYC).", "r²SCAN single point with band energies, 3 runs (60 atoms, 20 k-points): from 9 s (bands at 10 k-points) to 20 s (bands at 15 k-points) on 16 vCPUs, summing to 48 s.", "r²SCAN+SOC single point with band energies (60 atoms, 20 k-points, with a search for the band edges over many further k-points): 18 s on 16 vCPUs (AMD EPYC).", "Together these used 22 vCPU-minutes."]}}